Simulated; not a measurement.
{"formula": "Y5Se", "space_group": "Cm", "property": "Bader charges", "method": {"name": "r²SCAN, with Bader's analysis of the density", "program": "our DFT code", "known_error": "In our tests on over 100 crystals, our DFT code's and VASP's mean charges of an element differed by 0.01 e in the median, and by about 0.3 e at most, in perchlorates, where our DFT code's match a calculation with all the electrons."}, "notes": ["Sites are numbered by element in the order of the structure's list, and are given only where an element's atoms differ by 0.05 e or more.", "A Bader charge is not an oxidation state: in a salt it's usually smaller, and in an alloy it also counts how the atoms share the space.", "Our own script averages the atoms' charges, and gives any maximum of the density on a bond between two like atoms of a non-metal or metalloid to those atoms.", "Electrons between the atoms, as in an electride, count as an atom's unless the density has a maximum there.", "The remaining notes are on the crystal's structure and ground state.", "r²SCAN can give a metal moments that are too large, or that the real one lacks, and can choose the wrong order."], "values": {"mean_charges_e": {"Y": 0.39, "Se": -1.68}, "charges_of_unlike_sites_e": {"Y1": 0.05, "Y2": 0.85, "Y3": 0.43, "Y4": 0.16, "Y5": 0.46}, "mean_basin_volumes_Å3": {"Y": 30.1, "Se": 30.9}, "electrons_outside_the_atoms_per_formula_unit": 0.27}, "structure": {"cell": {"a": 11.842, "b": 3.705, "c": 8.557, "beta": 101.64}, "sites": [["Y", "2a", 0, 0, 0], ["Y", "2a", 0.0677, 0, 0.419], ["Y", "2a", 0.2976, 0, 0.1814], ["Y", "2a", 0.4021, 0, 0.6597], ["Y", "2a", 0.6931, 0, 0.7902], ["Se", "2a", 0.7669, 0, 0.4411]], "relaxed_in": "r²SCAN", "starting_structure": "a calculated one from the Alexandria database"}, "ground_state": {"method": "r²SCAN", "program": "our DFT code", "energy_above_hull_meV_per_atom": 121, "magnetic_order": "ferromagnetic"}, "notes_on_the_results": {"notes": ["The density has maxima away from the nuclei, whose 0.27 electrons per formula unit belong to no atom."]}, "run_times": {"this_property": ["Our DFT code, r²SCAN single point with Bader charges (6 atoms, 648 k-points, spin-polarised): 70 s on 16 vCPUs (AMD EPYC)."]}}